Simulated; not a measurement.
{"formula": "GdCu4Al8", "space_group": "I4/mmm", "property": "Bader charges", "method": {"name": "r²SCAN, with Bader's analysis of the density", "program": "our DFT code", "known_error": "In our tests on over 100 crystals, our DFT code's and VASP's mean charges of an element differed by 0.01 e in the median, and by about 0.3 e at most, in perchlorates, where our DFT code's match a calculation with all the electrons."}, "notes": ["Sites are numbered by element in the order of the structure's list, and are given only where an element's atoms differ by 0.05 e or more.", "A Bader charge is not an oxidation state: in a salt it's usually smaller, and in an alloy it also counts how the atoms share the space.", "Our own script averages the atoms' charges, and gives any maximum of the density on a bond between two like atoms of a non-metal or metalloid to those atoms.", "Electrons between the atoms, as in an electride, count as an atom's unless the density has a maximum there.", "The remaining notes are on the crystal's structure and ground state.", "r²SCAN can choose the wrong magnetic order in a metal."], "structure": {"cell": {"a": 8.748, "c": 5.1}, "sites": [["Gd", "2a", 0, 0, 0], ["Cu", "8f", 0.25, 0.25, 0.25], ["Al", "8i", 0.3481, 0, 0], ["Al", "8j", 0.2801, 0.5, 0]], "relaxed_in": "r²SCAN", "starting_structure": "a calculated one from the Materials Project"}, "values": {"mean_charges_e": {"Gd": 1.28, "Cu": -1.46, "Al": 0.57}, "charges_of_unlike_sites_e": {"Al1": 0.48, "Al2": 0.66}, "mean_basin_volumes_Å3": {"Gd": 17.7, "Cu": 18.3, "Al": 13.0}}, "ground_state": {"method": "r²SCAN", "program": "our DFT code", "energy_above_hull_meV_per_atom": 0, "magnetic_order": "antiferromagnetic"}, "run_times": {"this_property": ["Our DFT code, r²SCAN single point with Bader charges (26 atoms, 250 k-points, spin-polarised): 3.8 min on 16 vCPUs (AMD EPYC)."]}}